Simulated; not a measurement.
{"formula": "Ti3WMo2B4", "space_group": "Amm2", "property": "orbital make-up of the electronic states", "method": {"name": "r²SCAN, with Löwdin's projections of the states", "program": "our DFT code", "known_error": "In our tests on 61 crystals, our DFT code and VASP agreed within 0.05 eV on a centre and 1 point on a share nine times in ten, but another choice of orbitals often changes a share by 10 to 60% of itself, and typically moves a centre by 0.1 eV, or by 0.3 for an early metal's d and 0.7 for a metal's p."}, "notes": ["Our DFT code projects the states on free atoms' orbitals, made orthogonal by Löwdin's method, and our own script averages over energy, so counts and shares are approximate.", "A shell's centre is the mean energy of the middle 80% of its filled states, over all its element's atoms, and its marks are the means around their 10% and 90% points. Its count includes its share of the bonds, so a formally empty shell has one too.", "Energies are from the Fermi level, and states are counted down to −17 eV. A shell may have gaps between its marks, so its centre is a mean and needn't be a level. Weight in a distant band can pull a mark far out, and the centre too.", "Densities of states are of both spins, and are converged to about 5%, except beside narrow peaks and in dips. Those at the Fermi level are averaged over about 0.1 eV, so beside a steep edge they take in its tail.", "The rest of the states lies in shells that aren't named, such as most elements' outer s, or in no orbital, as between the atoms. Most metals' empty p shells aren't projected on, so their neighbours' counts and shares take in part of that weight.", "These states are calculated without spin–orbit coupling, which would split W 5d."], "values": {"filled_shells": {"Ti 3d": {"electrons_per_atom": 2.9, "centre_eV": -1.94, "lower_mark_eV": -5.1, "upper_mark_eV": -0.4}, "W 5d": {"electrons_per_atom": 4.9, "centre_eV": -3.04, "lower_mark_eV": -6.7, "upper_mark_eV": -0.9}, "Mo 4d": {"electrons_per_atom": 5.2, "centre_eV": -2.89, "lower_mark_eV": -6.3, "upper_mark_eV": -0.9}, "B 2p": {"electrons_per_atom": 2.6, "centre_eV": -3.83, "lower_mark_eV": -7.2, "upper_mark_eV": -1.7}}, "states_at_the_fermi_level_per_eV_per_atom": 0.34, "mean_states_per_eV_per_atom_in_ranges_from_the_fermi_level": {"−1.5 to 0 eV": 0.54, "−0.3 to 0 eV": 0.38, "0 to 0.3 eV": 0.33, "0 to 1.5 eV": 0.36}, "shares_at_the_fermi_level_percent": {"Ti 3d": 46, "Mo 4d": 23, "W 5d": 11, "B 2p": 11, "the rest": 9}, "states_at_the_fermi_level_per_eV_per_atom_of_its_element": {"Ti 3d": 0.53, "W 5d": 0.37, "Mo 4d": 0.39, "B 2p": 0.091}}, "structure": {"cell": {"a": 3.155, "b": 8.444, "c": 8.477}, "sites": [["Ti", "2a", 0, 0, 0], ["Ti", "4e", 0.5, 0.2482, 0.0757], ["W", "2a", 0, 0, 0.6469], ["Mo", "4d", 0, 0.1766, 0.3265], ["B", "2b", 0.5, 0, 0.2179], ["B", "2b", 0.5, 0, 0.4362], ["B", "4e", 0.5, 0.1083, 0.8238]], "relaxed_in": "r²SCAN", "starting_structure": "a calculated one, made by putting other elements into a structure from the Materials Project or the Crystallography Open Database and relaxing it with the learned potential PET-OMat"}, "ground_state": {"method": "r²SCAN", "program": "our DFT code", "energy_above_hull_meV_per_atom": 37, "magnetic_order": "none"}, "notes_on_the_results": {"notes": ["Within 1.5 eV of the Fermi level the density of states, per eV and atom and averaged over about 0.1 eV, is highest (0.86) at −0.95 eV. It stays above half of that from −1.33 to −0.33 eV. Within 1.5 eV of the Fermi level it is lowest (0.22) at +0.45 eV."]}, "run_times": {"this_property": ["Our DFT code, r²SCAN single point with density of states (10 atoms, 396 k-points, 2,541-point k-mesh for the density of states): 31 s on 16 vCPUs (AMD EPYC)."]}}